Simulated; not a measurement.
{"formula": "TlH2SCl", "space_group": "Pmma", "property": "band gap", "method": {"name": "HSE06, without phonons or spin–orbit coupling, but for the values that name the coupling", "program": "dft", "known_error": "In our tests on ten halides of Tl or Pb, HSE06 without spin–orbit coupling missed the measured gap by 0.3 eV on average, either way."}, "notes": ["The change that spin–orbit coupling makes to the gap is from HSE06 made self-consistent with it.", "In our tests on five halides of Tl or Pb, HSE06's gap with the coupling was 0.4 to 1.0 eV narrower than the measured one."], "caution": "The crystal's structure or ground state is in some doubt; see the notes after the results.", "values": {"band_gap_eV": 3.62, "gap_type": "direct", "valence_top_at": "Γ", "conduction_bottom_at": "Γ", "least_direct_gap_eV": 3.62, "band_gap_with_spin_orbit_eV": 3.23, "least_direct_gap_with_spin_orbit_eV": 3.23}, "structure": {"cell": {"a": 8.838, "b": 4.514, "c": 5.739}, "sites": [["Tl", "2a", 0, 0, 0], ["H", "4k", 0.25, 0.2166, 0.393], ["S", "2e", 0.25, 0, 0.5568], ["Cl", "2f", 0.25, 0.5, 0.0429]], "relaxed_in": "r²SCAN+rVV10", "starting_structure": "a calculated one, made by putting other elements into a structure from the Materials Project or the Crystallography Open Database and relaxing it with the learned potential PET-OMat"}, "ground_state": {"method": "r²SCAN+rVV10", "program": "dft", "energy_above_hull_meV_per_atom": 51, "band_gap_eV": 3.18, "band_gap_with_spin_orbit_eV": 2.75, "magnetic_order": "none"}, "notes_on_the_results": {"notes": ["The remaining notes are on the crystal's structure and ground state.", "The crystal's relaxation moved far from the starting structure."]}, "run_times": {"this_property": ["HSE06 single point with band energies (10 atoms, 24 k-points, bands at 4 k-points): 13 s on 16 vCPUs (Intel Xeon).", "HSE06 single point (10 atoms, 18 k-points): 8 s on 16 vCPUs (Intel Xeon).", "HSE06+SOC single point (10 atoms, 18 k-points): 23 s on 16 vCPUs (AMD EPYC).", "Together these used 12 vCPU-minutes."]}}